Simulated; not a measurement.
{"reaction": "[Cu(SO₄)₂(H₂O)₄]²⁻ + e⁻ ⇌ [Cu(SO₄)₂]³⁻ + 4 H₂O", "what": "Reduction of Cu(II) with 2 × sulfate, at a net charge of −2, to Cu(I), with no proton", "ligand": {"name": "sulfate", "as_a_neutral_molecule": "H₂SO₄", "SMILES_without_its_movable_protons,_and_with_its_donors_numbered": "[O-:1]S([O-:2])(=[O:3])=[O:4]"}, "about": "An equilibrium in water at 25 °C and infinite dilution, of the sort that decides what wet etches, cleans and polishes dissolve and keep in solution. A complex here has one central atom, and is given in its lowest form found, with whatever number of bound waters that has. Ions and ligands are crossed to fill series, so many of these species would really precipitate, polymerise or react further, or form too slowly to be seen, and none of that is considered.", "series": ["Reduction of M(II) with 2 × sulfate, at a net charge of −2, to M(I), with no proton", "Reduction of Cu(II) with 2 × L, at a net charge of −2, to Cu(I), with no proton", "Reduction of Cu(II) with n × sulfate, at a net charge of +2 − 2n, to Cu(I), with no proton", "Reduction of Cu(II) with 2 × sulfate, at a net charge of q, to Cu(I), with no proton"], "method": {"solvent": "There are two models of the water, both inside a continuum. The fuller one gives each solute 12 explicit outer waters, beyond any that are bound to its centre. The other has no outer waters. The continuum has no hydrogen bonds, and hydrates small or highly charged ions too weakly, so without outer waters a reaction that neutralises charge is often too favourable by many powers of ten.", "structures": "The learned potential OrbMol-v2, with a cheap continuum and corrections from DFT, searched the number of bound waters, the donors, the protons' places, the shape and the conformation. The lowest forms were then relaxed in B3LYP-D4 by PySCF, in C-PCM water with SMD's radii, with def2-SVP on H to F, def2-TZVP on heavier atoms (less the main groups' f functions), and diffuse functions on N, chalcogens and halogens. They were ranked by their free energy in ωB97M-V, the main method, less 8 kJ/mol for each bound water, which is our estimate of its gain from outer waters. The lowest was given outer waters, as were any close second and any likely form with one or two more bound waters, which may last only among outer ones. The lowest of those was then taken, by that method and the potential's vibrations, or by DFT's own where those were in doubt. It's used in every method. The model with no outer waters uses the form from which that cluster was begun, which needn't be its own lowest. Except under its clusters, a species is described below as it is with no outer waters.", "outer_waters": "The learned potential searched about 250 arrangements of the outer waters on that form, and B3LYP-D4 relaxed the whole of the likeliest cluster in which the solute keeps its protons and ligands. Its vibrations are from one-sided differences of DFT's forces, less the potential's estimate of their anharmonic error. A solute X has the chemical potential of X(H₂O)₁₂, less that of (H₂O)₁₂ at a twelfth of the liquid's concentration. One minimum so stands for the liquid's many arrangements. Bound waters may come off as it relaxes, which leaves more than 12 outer ones, and those further ones are subtracted at water's own chemical potential. The solute's conformation isn't searched again among the waters, so it may keep an inner hydrogen bond that they would really open. A free ligand, or an ion with only water's ligands, usually has the mean of two or three independent searches. Any CCSD(T) value with outer waters is ωB97M-V's, plus what CCSD(T) changes in the reaction without them, in which each proton is for this counted as H₃O⁺ less H₂O. There is none if a species has another form among the waters.", "free_energies": "All methods share the terms for nuclear motion: a rigid rotor with B3LYP-D4's unscaled harmonic vibrations, from differences of its forces, with Grimme's free-rotor entropy for modes under about 100 cm⁻¹. Small imaginary wavenumbers, which waters' nearly free turns often give, count as real. The terms include the spin's multiplicity and the symmetry number, which for a complex and its clusters is that of its donors on the nearest ideal polyhedron, halved if it's chiral and its ligand isn't. A linear complex has the whole molecule's, if that is larger. Other forms, conformers and orbital degeneracy aren't counted. Solutes are at 1 mol/L, and water is the pure liquid.", "stand_ins": "So it searched again, with a closed-shell element standing in for the centre, for the forms and outer waters of [Cu(SO₄)₂(H₂O)₄]²⁻. DFT relaxed both results with the real element, and the second was taken if it was clearly lower or a new form.", "energies": "Final energies are single points by PySCF, in the def2-TZVPD basis with density fitting, in SMD's continuum of water at 25 °C, with SMD18's radii for Br and I and at least 2 Å for each metal. Elements past Kr have def2's scalar-relativistic core potentials, and there is no other relativity, no spin–orbit coupling and no counterpoise correction. The second continuum is C-PCM, with 1.2 times the van der Waals radii (1.32 Å for H, and at least 2.4 Å for metals) and no surface tensions. The values in a vacuum are on the same structures. There most ions with two or more negative charges don't bind their last electrons, which only the basis holds in. Open shells are unrestricted. Several fillings of the centre's open shell were tried where its levels lie close.", "water": "With outer waters, a water molecule's chemical potential is the step from (H₂O)₁₂ to (H₂O)₁₃, by the means of about 16 searches of each. Without them, it's that of one molecule in the continuum, at 55.34 mol/L.", "protons": "With outer waters, the proton's chemical potential is calculated, as the step from (H₂O)₁₂ to H⁺(H₂O)₁₂. Without them it isn't calculated: its hydration free energy is −1112.5 kJ/mol, which Tissandier and colleagues derived from measurements (as given by Kelly, Cramer and Truhlar, J. Phys. Chem. B 111, 408).", "electrons": "The electron is at the standard hydrogen electrode, with H₂ gas at 1 bar calculated in the same method.", "properties": "Charges, spins and Wiberg's bond orders are of ωB97M-V's orbitals in SMD, in intrinsic atomic orbitals that are built on the free atoms' Hartree–Fock orbitals. The frontier levels are that calculation's too, where the lowest empty one is often a diffuse state, and the dipole is about the centre of mass.", "tests": "Of 464 species that were searched again with twice the starts, 13 came out over 14 kJ/mol lower with outer waters, which is 2.5 powers of ten in a constant, and 13 as much higher. The largest fall was 25 kJ/mol. Of 925 searches of outer waters on ions that had several, 1 ended over 25 kJ/mol above their middle one, or the lower of two. Such a stray is left out, but wouldn't be noticed in a complex with a ligand, which nearly always has only one. In 189 reactions with no outer waters, ωB97M-V/def2-QZVPPD was 2.9 kJ/mol from the main method on average (4.2% of their free energies' mean size). In 189 reactions with no outer waters, ωB97M-V by Psi4 was 0.9 kJ/mol from the main method on average (1.3% of their free energies' mean size).", "runs": "The runs below include those on rival forms, whose warnings needn't apply to the forms that are used."}, "results": [{"model": "with 12 outer waters", "equation": "[Cu(SO₄)₂(H₂O)₄]²⁻ + e⁻ ⇌ [Cu(SO₄)₂]³⁻ + 4 H₂O", "known_error": "Against 76 potentials that were measured, or follow from measured constants, ωB97M-V's values with 12 outer waters were 0.20 V off on average (34% of their mean size), with a mean error of +0.12. The other methods' average misses were: PBE0-D3(BJ) 0.19, r²SCAN-D4 0.31, CCSD(T) 0.08 (on 12). Between like-charged cases that differ only in the ion or the ligand, the 104 changes were off by 35% of their measured mean size, and 96% of the 83 of 0.2 V or more had the right sign. Within one oxidation state, the 46 changes were off by 14% of their measured mean size, and 100% of the 35 of 0.2 V or more had the right sign. The check of ωB97M-V, whose marks were 0.3 V, 50% and 85%, was passed. For the 12 with this ion, the mean error was −0.09, with a standard deviation of 0.09. Too few have this case's charges or this ligand to give an error for those.", "scatter": "Independent searches of one solute's outer waters scatter by about 6 kJ/mol, which here is a standard deviation of about 0.08 in the value.", "standard potential against the hydrogen electrode, in V": {"ωB97M-V": -0.13, "PBE0-D3(BJ)": -0.04, "r²SCAN-D4": -0.39}, "agreement": "The 3 methods agree in sign, and span 0.35, or 269% of ωB97M-V's value. They share the structures and the model of the water, whose errors aren't in that spread."}, {"model": "with no outer waters", "equation": "[Cu(SO₄)₂(H₂O)₄]²⁻ + e⁻ ⇌ [Cu(SO₄)₂]³⁻ + 4 H₂O", "known_error": "Against 76 potentials that were measured, or follow from measured constants, ωB97M-V's values with no outer waters were 0.47 V off on average (83% of their mean size), with a mean error of +0.43. The other methods' average misses were: PBE0-D3(BJ) 0.36, r²SCAN-D4 0.27, LC-ωPBE-D3(BJ) 0.44, CCSD(T) 0.29 (on 12). Between like-charged cases that differ only in the ion or the ligand, the 104 changes were off by 29% of their measured mean size, and 99% of the 83 of 0.2 V or more had the right sign. Within one oxidation state, the 46 changes were off by 18% of their measured mean size, and 100% of the 35 of 0.2 V or more had the right sign. The check of ωB97M-V, whose marks were 0.3 V, 50% and 85%, was missed. For the 12 with this ion, the mean error was +0.38, with a standard deviation of 0.18. Too few have this case's charges or this ligand to give an error for those.", "standard potential against the hydrogen electrode, in V": {"ωB97M-V": 0.23, "PBE0-D3(BJ)": -0.01, "r²SCAN-D4": -0.29, "LC-ωPBE-D3(BJ)": 0.37}, "agreement": "The 4 methods differ in sign, and span 0.66, or 287% of ωB97M-V's value. They share the structures and the model of the water, whose errors aren't in that spread.", "in_another_continuum": {"ωB97M-V in C-PCM": -0.03}}], "free_energy's_parts_kJ_per_mol, with H₂ as the reductant": {"ωB97M-V energy in a vacuum": 2198.8, "ωB97M-V SMD solvation": -956.2, "the protons' cited hydration": -1112.5, "B3LYP-D4 nuclear motion, with spin and symmetry": -152.4, "total with no outer waters": -22.4, "ωB97M-V change to the model with outer waters": 35.2, "total with 12 outer waters": 12.8}, "species": [{"species": "[Cu(SO₄)₂(H₂O)₄]²⁻", "spin": "doublet", "spins_tried": ["doublet"], "ωB97M-V_⟨S²⟩": 0.752, "coordination_number": 6, "shape": "octahedral", "opposite_each_other": ["H₂O and H₂O", "H₂O and H₂O", "sulfuryl O of SO₄ and sulfuryl O of SO₄"], "bonds_to_the_centre": [{"donor": "sulfuryl O of SO₄", "B3LYP-D4_lengths_Å": [1.983, 1.983], "ωB97M-V_bond_orders": [0.22, 0.22]}, {"donor": "H₂O", "B3LYP-D4_lengths_Å": [2.051, 2.051, 2.418, 2.418], "ωB97M-V_bond_orders": [0.17, 0.17, 0.06, 0.06]}], "ωB97M-V_charges_e": {"Cu": 1.42, "SO₄, on average": -1.68, "H₂O, on average": -0.01}, "ωB97M-V_spin_on_the_centre": 0.78, "most_positive_proton": {"on": "O", "ωB97M-V_charge_e": 0.425, "B3LYP-D4_bond_length_Å": 0.97}, "ωB97M-V_levels_eV": {"highest filled": -9.853, "lowest empty": -0.431}, "ωB97M-V_dipole_D": 0.05, "ωB97M-V_SMD_solvation_energy_kJ_per_mol": -783.8, "B3LYP-D4_zero_point_energy_kJ_per_mol": 351.3, "symmetry_number": 8, "searched": {"relaxations by the learned potential": 1848, "constitutions ranked by DFT": 148, "forms that DFT began to relax": 30}, "other_forms": [{"form": "[Cu(SO₄)₂(H₂O)₃]²⁻", "spin": "doublet", "shape": "square pyramidal", "donors": {"sulfuryl O of SO₄": 2, "H₂O": 3}, "free_energy_above_it_with_no_outer_waters_kJ_per_mol": {"ωB97M-V": -5.1, "PBE0-D3(BJ)": -8.4, "r²SCAN-D4": -6.6, "LC-ωPBE-D3(BJ)": -11.0}}, {"form": "[Cu(SO₄)₂(H₂O)₂]²⁻", "spin": "doublet", "shape": "square pyramidal", "donors": {"sulfuryl O of SO₄": 3, "H₂O": 2}, "free_energy_above_it_with_no_outer_waters_kJ_per_mol": {"ωB97M-V": -7.3, "PBE0-D3(BJ)": -9.3, "r²SCAN-D4": -8.1, "LC-ωPBE-D3(BJ)": -16.0}}], "B3LYP-D4_harmonic_wavenumbers_cm⁻¹": "1 27 53 58 84 106 108 114 132 140 158 171 179 195 197 202 252 259 282 302 308 310 361 402 407 416 421 439 443 460 468 570 571 592 596 607 616 630 641 777 779 920 929 957 960 984 992 1062 1063 1139 1139 1583 1584 1594 1595 3173 3175 3410 3411 3792 3794 3817 3817", "B3LYP-D4_atoms_Å": "Cu 0.000 0.000 0.000; O 0.304 0.417 -1.915; S -0.437 1.471 -2.727; O -1.869 1.091 -2.787; O -0.287 2.773 -2.019; O 0.165 1.517 -4.061; O -0.306 -0.420 1.914; S 0.446 -1.464 2.729; O 1.872 -1.063 2.797; O 0.318 -2.767 2.019; O -0.163 -1.518 4.060; O 0.040 1.995 0.476; O -2.398 0.125 -0.292; O -0.037 -1.995 -0.474; O 2.398 -0.120 0.292; H -0.116 2.471 -0.388; H -2.381 0.429 -1.231; H 2.722 0.793 0.316; H 0.130 -2.469 0.389; H 2.383 -0.414 1.234; H -0.694 2.239 1.063; H -2.721 -0.787 -0.327; H 0.691 -2.237 -1.068", "forms_compared_with_outer_waters": {"about": "Each is from its own search, and as DFT left it. Their free energies are by ωB97M-V and the learned potential's vibrations, and are unsure by about 10 kJ/mol. ", "forms": [{"form": "[Cu(SO₄)₂(H₂O)₄]²⁻", "spin": "doublet", "shape": "octahedral", "donors": {"sulfuryl O of SO₄": 2, "H₂O": 4}, "free_energy_kJ_per_mol": 0}, {"form": "[Cu(SO₄)₂(H₂O)₃]²⁻", "spin": "doublet", "shape": "square pyramidal", "donors": {"sulfuryl O of SO₄": 2, "H₂O": 3}, "free_energy_kJ_per_mol": 9}]}, "its_clusters_with_outer_waters": [{"hydrogen_bonds_given_to_the_outer_waters": 4, "hydrogen_bonds_taken_from_them": 10, "ωB97M-V_charge_on_them_e": -0.22, "B3LYP-D4_bonds_to_the_centre_Å": {"sulfuryl O of SO₄": [1.99, 2.003], "H₂O": [2.014, 2.037, 2.395, 2.513]}, "ωB97M-V_chemical_potential_less_that_with_no_outer_waters_kJ_per_mol": -18.7}], "the_first_cluster's_B3LYP-D4_atoms_Å": "Cu 0.000 0.000 0.000; O 0.140 0.630 -1.882; S -0.443 1.878 -2.500; O -1.921 1.732 -2.532; O -0.069 3.044 -1.656; O 0.111 1.997 -3.856; O -0.030 -0.716 1.870; S 1.123 -1.471 2.520; O 2.317 -0.591 2.526; O 1.381 -2.683 1.703; O 0.711 -1.808 3.886; O -0.312 1.858 0.774; O -2.477 -0.027 -0.423; O 0.114 -1.909 -0.631; O 2.368 0.357 -0.050; H -0.234 2.500 0.027; H -2.423 0.599 -1.178; H 2.509 1.321 -0.233; H 0.610 -2.404 0.058; H 2.597 0.189 0.886; H -1.256 1.924 1.111; H -2.734 -0.883 -0.839; H 0.588 -2.049 -1.496; O -2.120 0.022 3.588; H -1.470 -0.360 2.958; H -1.535 0.392 4.283; O 2.615 2.983 -0.721; H 2.655 3.455 0.144; H 1.706 3.119 -1.061; O 1.397 2.039 2.981; H 1.871 1.187 2.869; H 0.745 2.025 2.244; O 0.109 0.741 5.199; H 0.399 -0.153 4.926; H 0.514 1.329 4.526; O -2.831 1.774 1.615; H -2.981 1.091 0.924; H -2.665 1.237 2.430; O 3.734 -3.347 0.437; H 2.937 -3.084 0.953; H 4.477 -3.228 1.047; O 0.219 -0.669 -4.888; H 0.304 0.263 -4.596; H 0.707 -1.190 -4.211; O -3.028 -2.282 -1.927; H -3.962 -2.528 -2.004; H -2.829 -1.766 -2.750; O 3.659 -1.468 -1.607; H 3.771 -2.175 -0.928; H 3.237 -0.736 -1.091; O -2.450 -0.655 -4.043; H -1.538 -0.784 -4.398; H -2.386 0.195 -3.558; O 1.465 -2.230 -2.927; H 2.346 -1.972 -2.526; H 1.563 -3.154 -3.201; O 2.876 4.049 1.819; H 2.412 4.879 2.004; H 2.371 3.357 2.316"}, {"species": "[Cu(SO₄)₂]³⁻", "spin": "singlet", "coordination_number": 2, "shape": "linear", "bonds_to_the_centre": [{"donor": "sulfuryl O of SO₄", "B3LYP-D4_lengths_Å": [1.875, 1.875], "ωB97M-V_bond_orders": [0.24, 0.24]}], "ωB97M-V_charges_e": {"Cu": 0.69, "SO₄, on average": -1.84}, "ωB97M-V_levels_eV": {"highest filled": -8.654, "lowest empty": 0.848}, "ωB97M-V_dipole_D": 6.65, "ωB97M-V_SMD_solvation_energy_kJ_per_mol": -1616.9, "B3LYP-D4_zero_point_energy_kJ_per_mol": 87.3, "symmetry_number": 2, "searched": {"relaxations by the learned potential": 924, "constitutions ranked by DFT": 27, "forms that DFT began to relax": 15}, "B3LYP-D4_harmonic_wavenumbers_cm⁻¹": "24 34 40 55 88 133 138 241 332 415 420 465 481 568 569 581 586 625 647 890 899 994 999 1089 1089 1098 1099", "B3LYP-D4_atoms_Å": "Cu 0.000 0.000 0.000; O 0.683 -1.325 2.961; S 1.299 -0.010 2.687; O 1.463 0.138 1.165; O 0.437 1.090 3.169; O 2.657 0.081 3.257; O -1.394 -0.081 -1.252; S -2.536 -1.103 -1.121; O -3.234 -0.858 0.158; O -3.428 -0.872 -2.274; O -1.950 -2.460 -1.155", "forms_compared_with_outer_waters": {"about": "Each is from its own search, and as DFT left it. Their free energies are by ωB97M-V and the learned potential's vibrations, and are unsure by about 10 kJ/mol. ", "forms": [{"form": "[Cu(SO₄)₂]³⁻", "spin": "singlet", "shape": "linear", "donors": {"sulfuryl O of SO₄": 2}, "free_energy_kJ_per_mol": 0}, {"form": "[Cu(SO₄)₂(H₂O)]³⁻", "spin": "singlet", "shape": "trigonal planar", "donors": {"sulfuryl O of SO₄": 2, "H₂O": 1}, "free_energy_kJ_per_mol": 12}]}, "its_clusters_with_outer_waters": [{"hydrogen_bonds_given_to_the_outer_waters": 0, "hydrogen_bonds_taken_from_them": 13, "ωB97M-V_charge_on_them_e": -0.7, "B3LYP-D4_bonds_to_the_centre_Å": {"sulfuryl O of SO₄": [1.883, 1.902]}, "ωB97M-V_chemical_potential_less_that_with_no_outer_waters_kJ_per_mol": -26.6}], "the_first_cluster's_B3LYP-D4_atoms_Å": "Cu 0.000 0.000 0.000; O 0.123 -2.259 2.547; S 0.396 -0.833 2.847; O 0.983 -0.182 1.596; O -0.861 -0.138 3.193; O 1.399 -0.700 3.911; O -1.079 0.209 -1.552; S -2.319 -0.666 -1.635; O -3.176 -0.374 -0.464; O -3.019 -0.335 -2.891; O -1.894 -2.082 -1.629; O -3.276 -1.466 3.860; H -2.426 -1.079 3.568; H -3.543 -2.088 3.151; O 3.749 -2.209 3.467; H 2.981 -1.662 3.739; H 3.321 -2.991 3.051; O 3.743 -0.642 1.090; H 2.790 -0.437 1.181; H 3.917 -1.197 1.880; O -3.519 -4.038 -2.869; H -4.308 -3.461 -2.951; H -2.871 -3.438 -2.446; O -2.170 1.971 -4.206; H -2.492 1.161 -3.754; H -2.847 2.166 -4.870; O 2.146 -4.093 2.151; H 1.391 -3.471 2.278; H 1.901 -4.888 2.649; O -5.512 -1.761 -0.036; H -5.156 -2.434 0.584; H -4.731 -1.179 -0.177; O -5.470 -1.969 -2.852; H -4.739 -1.330 -2.972; H -5.605 -1.988 -1.877; O -2.547 1.403 1.571; H -1.916 0.915 2.142; H -2.816 0.746 0.893; O -1.622 -3.440 0.751; H -1.011 -2.946 1.341; H -1.667 -2.923 -0.084; O -4.076 -3.285 1.830; H -4.318 -4.161 2.165; H -3.174 -3.396 1.418; O -1.500 2.961 -0.516; H -1.825 2.517 0.300; H -1.369 2.214 -1.126"}], "run_times": ["a search by a learned potential (OrbMol-v2, with a cheap continuum), with single points by B3LYP-D4 in C-PCM water in PySCF, 2 runs (17 to 23 atoms): 137 to 565 s each on 16 vCPUs (AMD EPYC, Intel Xeon).", "relaxation of the likeliest forms by B3LYP-D4 in C-PCM water, in PySCF, 5 runs (20 to 23 atoms): 360 to 2,593 s each on 16 vCPUs (AMD EPYC, Intel Xeon).", "a search by a learned potential (OrbMol-v2, with a cheap continuum), with single points and forces by B3LYP-D4 in C-PCM water in PySCF, 4 runs (14 to 23 atoms): 272 to 944 s each on 16 vCPUs (AMD EPYC).", "a search by a learned potential (OrbMol-v2, with a cheap continuum and a closed-shell stand-in for the centre), with single points by B3LYP-D4 in C-PCM water in PySCF (23 atoms): 887 s on 16 vCPUs (AMD EPYC).", "a search by a learned potential (OrbMol-v2, with a cheap continuum and a closed-shell stand-in for the centre), with single points and forces by B3LYP-D4 in C-PCM water in PySCF, 2 runs (23 atoms): 828 to 1,223 s each on 16 vCPUs (AMD EPYC, Intel Xeon).", "a search by a learned potential (OrbMol-v2, with a cheap continuum), with single points by B3LYP-D4 in C-PCM water in PySCF (3 atoms): 18 s on 8 vCPUs (AMD EPYC).", "relaxation of the likeliest forms by B3LYP-D4 in C-PCM water, in PySCF (3 atoms): 17 s on 4 vCPUs (AMD EPYC).", "vibrations by B3LYP-D4 in C-PCM water, in PySCF, 2 runs (2 to 3 atoms): 5 to 7 s each on 4 vCPUs (AMD EPYC).", "def2-TZVPD single points in PySCF, in four functionals in SMD water, and in ωB97M-V also in C-PCM and a vacuum, 7 runs (2 to 17 atoms): 5 to 1,081 s each on 4 vCPUs (AMD EPYC).", "def2-TZVPD single points in PySCF, in four functionals in SMD water, and in ωB97M-V also in C-PCM and a vacuum, 7 runs (20 to 23 atoms): 834 to 1,142 s each on 8 vCPUs (AMD EPYC, Intel Xeon).", "vibrations by B3LYP-D4 in C-PCM water, in PySCF, 3 runs (11 to 20 atoms): 194 to 959 s each on 16 vCPUs (AMD EPYC).", "vibrations by B3LYP-D4 in C-PCM water, in PySCF (23 atoms): 860 s on 32 vCPUs (AMD EPYC).", "a search of outer waters by a learned potential (OrbMol-v2, with a cheap continuum), 4 runs (47 to 59 atoms): 676 to 1,288 s each on 32 vCPUs (AMD EPYC).", "relaxation with outer waters by B3LYP-D4 in C-PCM water, in PySCF, 5 runs (53 to 59 atoms): 1,345 to 3,926 s each on 32 vCPUs (AMD EPYC).", "a search of outer waters by a learned potential (OrbMol-v2, with a cheap continuum), with a closed-shell stand-in for the centre, 2 runs (56 to 59 atoms): 779 to 1,695 s each on 32 vCPUs (AMD EPYC, Intel Xeon).", "def2-TZVPD single points in PySCF, in three functionals in SMD water, 4 runs (47 to 59 atoms): 583 to 1,992 s each on 32 vCPUs (AMD EPYC).", "vibrations with outer waters by B3LYP-D4 in C-PCM water, in PySCF, 8 runs (47 to 59 atoms): 1,964 to 3,412 s each on 32 vCPUs (AMD EPYC, Intel Xeon).", "relaxation of the likeliest forms by B3LYP-D4 in C-PCM water, in PySCF, 2 runs (14 to 17 atoms): 1,293 to 1,432 s each on 8 vCPUs (AMD EPYC).", "a search for forms with more bound waters by a learned potential (OrbMol-v2, with a cheap continuum), with single points by B3LYP-D4 in C-PCM water in PySCF (17 atoms): 88 s on 8 vCPUs (AMD EPYC).", "relaxation with outer waters by B3LYP-D4 in C-PCM water, in PySCF (47 atoms): 1,147 s on 16 vCPUs (AMD EPYC).", "relaxation by B3LYP-D4 in C-PCM water, in PySCF (2 atoms): 17 s on 4 vCPUs (AMD EPYC)."]}